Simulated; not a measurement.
{"step": "cyclo[CH(SiI3)CHCHCHCH]* → (Cp)* + SiI3*", "abbreviations": {"Cp": "cyclopentadienyl, C5H5"}, "face": "CoSi(100)", "about": "Part of a network of reactions for the thermal atomic layer deposition of CoSi on itself. The slab was cut from the crystal at rev-vdW-DF2's lattice (a = 4.419 Å), and is 7.5 Å thick, with its lowest 50% of atoms held and Co and Si outermost. In rev-vdW-DF2 it had the lowest surface energy, by only 1 to 3%, of 29 endings of 6 low-index faces that aren't polar, each in its smallest cell, at chemical potentials midway between those of the film's equilibria with its two neighbouring solids. In rev-vdW-DF2's tests of this slab with Cl, CO and an adatom, a finer k-mesh than the energies' moved an energy of adsorption by up to 0.008 eV (0.5%), a wider cell (where the site was the same) by 0.005 eV (0.3%), and more held layers by 0.01 eV (0.7%), where the percentages are of those energies' mean size. The clean slab has no moment in rev-vdW-DF2, but r²SCAN+rVV10 has a magnetic state that is 20 meV an atom lower, which isn't used.", "method": "Plane-wave PAW DFT in our DFT code. rev-vdW-DF2 made the structures and vibrations, from starts that learned potentials proposed, and r²SCAN+rVV10, optB88-vdW and RPBE are single points on those structures. optB88-vdW is close kin to rev-vdW-DF2, so their agreement shows little, and RPBE has no dispersion, so it binds large fragments too weakly. A star marks what is adsorbed. Each fragment is alone in its cell on a clean face, where a film that grows is crowded and rough. Energies are electronic, with no zero-point energy unless they say so. The slab is Co48Si48, with its lowest 48 atoms held, in a cell of 1.17 nm² by 27.5 Å, with a dipole correction. Its k-mesh is 2×2 shifted for structures and 3×3 for energies, which are extrapolated from a Gaussian smearing of 0.2 eV. Each energy had a search for lower electronic states. rev-vdW-DF2's also tested for a magnet, and the other methods have spin only where it found one. Wavenumbers are with the slab held still, so by the reduced mass the stretch of a bond to one of its atoms is too low, by up to about half where that atom is much the lighter. Reactants and products are each at their lowest found, and apart, from runs that aren't among those timed here. For a metal complex that any cycle doses, a whole silane, H2, O2, O3 and N2O, that is only among the forms in which it lands from the gas. Free molecules and solids were relaxed in rev-vdW-DF2 too, in cells and meshes of their own, and each method has one cutoff for them and the slab. Atoms count as bonded within 1.22 times the sum of their covalent radii plus 0.1 Å, and hollows of different stacking aren't told apart.", "search": "The learned potential PET-MAD began 18 scans and 40 guesses with the bonds half made, and refined the lowest, which it also tried at 24 other places. Another learned potential climbed from 32 copies of the lowest tops. DFT tried 4 of the lowest paths, and a lower one may exist. Moves between sites and conformers are taken to be faster than the step. One calculator jumped between all these structures, which is the likely cause of any warning on its trajectory's energy.", "known_errors": ["Against 15 barriers of small molecules on Ru, Rh, Ir and NiAl, derived from measurements (three are those of functionals that match molecular beams, one of them RPBE), the mean absolute error was 0.41 eV (46% of the mean size) in rev-vdW-DF2, 0.50 (55%) in r²SCAN+rVV10, 0.35 (39%) in optB88-vdW and 0.16 (18%) in RPBE. On average rev-vdW-DF2 put the 7 from the gas 0.56 eV (77%) too low, the 5 splittings on the surface 0.29 eV (31%) too low and the 3 recombinations 0.28 eV (22%) too high. In rev-vdW-DF2, 29 differences between them of over 0.2 eV (0.87 on average) were 58% off, and 86% had the right sign. So rev-vdW-DF2 missed our pass mark (0.2 eV and 25%, with differences under 50% off and 85% right in sign). RPBE met it. Trends between faces are barely tested. No measured case had a halogen, a precursor or a large ligand, or was on Mo or a silicide.", "A random 162 steps were searched again on PET-MAD alone, about three times as hard and from another seed. In rev-vdW-DF2 its top was over 0.1 eV lower (about 14% of a typical barrier) in 24, and that much higher in 11. Only 10 of the lower ones were converged saddles that lead to the products, and those were at most 0.5 eV lower.", "As a test of the program alone, VASP made r²SCAN+rVV10 single points on the same structures for 1099 steps of smaller fragments without spin. Its barriers differed from our DFT code's by a mean 0.004 eV (0.6% of their mean size), and by at most 0.03."], "outcome": "The top is a saddle that was converged on DFT's forces, with a negative curvature along its mode. DFT relaxations from its two sides gave the structures before and after it. Those could stop at 0.05 eV/Å, so either may be a shelf and no true minimum.", "top_above_the_reactants_eV": {"rev-vdW-DF2": 0.62, "r²SCAN+rVV10": 0.84, "optB88-vdW": 0.59, "RPBE": 0.58, "range": "0.26 eV, 40% of their mean size (0.25 eV without RPBE)"}, "top_above_the_free_molecule_eV": {"rev-vdW-DF2": -1.71, "r²SCAN+rVV10": -1.7, "optB88-vdW": -1.71, "RPBE": 0.31, "range": "2.02 eV, 149% of their mean size (0.01 eV without RPBE)", "signs": "differ, but only by RPBE's"}, "reaction_energy_eV": {"rev-vdW-DF2": -1.37, "r²SCAN+rVV10": -1.37, "optB88-vdW": -1.34, "RPBE": -1.41, "range": "0.07 eV, 5% of their mean size (0.03 eV without RPBE)", "signs": "agree"}, "rates": {"about": "By transition-state theory, at kT/h over the highest in free energy of the top and the two sides, with no tunnelling, diffusion or count of equivalent paths. Where two fragments meet, a constant is per site, and is to be multiplied by both coverages. The adsorbate's atoms vibrate harmonically on a rigid slab, with imaginary modes and those under 50 cm⁻¹ raised to that, which understates the entropy of what is loosely bound.", "°C": [200, 300, 400], "forward": {"rev-vdW-DF2_zero_point_change_to_the_top_eV": -0.05, "rev-vdW-DF2_prefactor_over_the_top_at_300_°C_per_s": "2.2e+13", "log10_rate_constant_per_s": {"rev-vdW-DF2": [7.3, 8.4, 9.2], "r²SCAN+rVV10": [4.9, 6.5, 7.6], "optB88-vdW": [7.6, 8.7, 9.4], "RPBE": [7.6, 8.7, 9.4], "range": [2.7, 2.2, 1.8], "range_without_RPBE": [2.7, 2.2, 1.8]}}, "backward": {"rev-vdW-DF2_zero_point_change_to_the_top_eV": -0.04, "rev-vdW-DF2_prefactor_over_the_top_at_300_°C_per_s": "6.9e+12", "log10_rate_constant_per_s": {"rev-vdW-DF2": [-8.0, -4.3, -1.7], "r²SCAN+rVV10": [-10.2, -6.2, -3.3], "optB88-vdW": [-7.3, -3.8, -1.3], "RPBE": [-8.0, -4.3, -1.7], "range": [2.9, 2.4, 2.0], "range_without_RPBE": [2.9, 2.4, 2.0]}}, "from_the_gas": {"about": "Of an ideal gas that is trapped at every collision, and then either leaves or takes this step, on 15 sites a nm².", "collisions_per_site_and_s_at_10_Pa": [3700.0, 3400.0, 3100.0], "log10_chance_per_collision": {"rev-vdW-DF2": [0.0, 0.0, 0.0], "r²SCAN+rVV10": [0.0, 0.0, 0.0], "optB88-vdW": [0.0, 0.0, 0.0], "RPBE": [-9.4, -8.8, -8.3], "range": [9.4, 8.8, 8.3], "range_without_RPBE": [0.0, 0.0, 0.0]}}}, "in_rev-vdW-DF2": {"apart": {"cyclo[CH(SiI3)CHCHCHCH]*": "I to 1 Co (×2); C to 1 Co and 1 Si; C to 1 Co", "(Cp)*": "C to 1 Si; C to 1 Co (×2)", "SiI3*": "I to 1 Co (×2); Si to 1 Co"}, "along_the_path": {"before": {"eV_against_the_top_on_the_structures_mesh": -0.6, "parting_Si2–C5_Å": 1.9, "bonded": "I to 1 Co (×2); C to 1 Co (×2)"}, "top": {"eV_against_the_top_on_the_structures_mesh": 0.0, "parting_Si2–C5_Å": 2.41, "bonded": "I to 1 Co (×2); C to 1 Si; C to 1 Co (×2)"}, "after": {"eV_against_the_top_on_the_structures_mesh": -1.27, "parting_Si2–C5_Å": 5.18, "bonded": "I to 1 Co (×3); C to 1 Si; C to 1 Co (×2)"}}, "at_the_top": {"bonds_to_the_slab_Å": {"I1–Co(s)": [2.58], "I3–Co(s)": [2.6], "C9–Si(s)": [2.37], "C11–Co(s)": [2.18], "C13–Co(s)": [2.17]}, "own_bonds_Å": {"I1–Si2": 2.68, "Si2–I3": 2.75, "Si2–I4": 2.56, "Si2–C5": 2.41, "C5–C7": 1.43, "C7–C9": 1.41, "C9–C11": 1.47, "C5–C13": 1.47, "C11–C13": 1.42}, "bader_charge_e": -0.47, "bader_charges_e": {"I1": -0.27, "Si2": 0.85, "I3": -0.28, "I4": -0.39, "C5": -0.15, "C7": -0.06, "C9": -0.17, "C11": -0.11, "C13": -0.12}, "work_function_eV": {"clean": 4.79, "with_it": 4.89}, "d_band_centre_of_the_bonded_atoms_when_clean_eV": -1.05, "largest_move_of_a_slab_atom_Å": 0.19, "wavenumbers_cm-1": "108i 19 24 33 40 44 67 72 89 100 108 128 155 210 236 244 267 284 542 568 733 758 766 788 804 837 873 962 977 1029 1037 1064 1211 1277 1317 1355 1397 2933 3072 3097 3104 3115", "structure_Å": "I1 0.00 0.00 2.60; Si2 -2.37 0.31 3.80; I3 -3.17 2.68 2.66; I4 -1.66 1.07 6.14; C5 -3.53 -1.14 2.28; H6 -3.18 -0.28 1.71; C7 -4.94 -1.31 2.45; H8 -5.67 -0.50 2.56; C9 -5.25 -2.68 2.35; H10 -6.22 -3.13 2.59; C11 -4.00 -3.42 2.18; H12 -3.90 -4.47 2.48; C13 -2.95 -2.47 2.09; H14 -1.89 -2.70 2.25; Co(s) -0.19 -0.25 0.03; Co(s) -3.29 2.84 0.06; Si(s) -5.47 -2.32 0.02; Co(s) -3.29 -3.34 0.12"}}, "notes": ["cyclo[CH(SiI3)CHCHCHCH]* is taken as it lands from the gas, with no full bond from its Si to the slab. A form with one may be much lower, and may be the one in which it lands on another face."], "run_times": ["a search for a fragment's poses with the learned potential PET-MAD (110 atoms): 1,249 s on 16 vCPUs (AMD EPYC).", "a search for a step's saddles with the learned potential PET-MAD (110 atoms): 2,118 s on 16 vCPUs (AMD EPYC).", "rev-vdW-DF2 search for a saddle and its ends in our DFT code, with the learned potential PET-MAD choosing the steps, 2 runs (110 atoms): 1,185 to 1,616 s each on 16 vCPUs (AMD EPYC).", "rev-vdW-DF2 relaxation of a slab in our DFT code (96 atoms): 26 s on 16 vCPUs (AMD EPYC).", "rev-vdW-DF2 single point on a slab in our DFT code, with a search for lower electronic states, 3 runs (96 to 110 atoms): 41 to 776 s each on 16 vCPUs (AMD EPYC).", "r²SCAN+rVV10 single point on a slab in our DFT code, with a search for lower electronic states, 2 runs (96 to 110 atoms): 247 to 315 s each on 16 vCPUs (AMD EPYC).", "optB88-vdW single point on a slab in our DFT code, with a search for lower electronic states, 2 runs (96 to 110 atoms): 72 to 75 s each on 16 vCPUs (AMD EPYC).", "RPBE single point on a slab in our DFT code, with a search for lower electronic states, 2 runs (96 to 110 atoms): 52 to 64 s each on 16 vCPUs (AMD EPYC).", "searches for saddles and their ends with a learned potential, and not DFT (110 atoms): 26 s on one shared H100.", "rev-vdW-DF2 force constants of an adsorbate by finite differences in our DFT code, 3 runs (110 atoms): 537 to 889 s each on 16 vCPUs (AMD EPYC)."]}